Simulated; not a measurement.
{"formula": "GaO", "space_group": "Imm2", "property": "surface energy and band edges", "of": {"face": "(0 0 1)", "terminations": ["half a plane of Ga, with O at 1.71 Å beneath it as cut", "half a plane of Ga, with O at 0.73 Å beneath it as cut"]}, "method": {"name": "r²SCAN on a slab, with HSE06 for the band edges that are marked so", "program": "dft", "known_error": "We haven't tested such a face's values against measurement."}, "notes": ["The surface stress is rough: in our test on one face of a metal, it went from 0.8 to 1.9 N/m with the mesh and the thickness.", "The cut leaves half of one plane on each side, and a face that ends in a whole plane can have very different values.", "The cut breaks 11.9 Ga–O (1.89 to 1.90 Å) and 4.0 Ga–Ga (2.43 Å) bonds per nm², for the two new faces together.", "The slab's two sides differ, so its energy and stress are their means, and any pair of numbers is in the order of the terminations.", "The slab is bare and stoichiometric. A learned potential (PET-OMat) chose its cut and starting positions, from which r²SCAN relaxed it, with its middle held. A reconstruction may have been missed.", "The remaining notes are on the crystal's structure and ground state.", "The crystal lies 37 meV per atom above another structure of this formula, one from our own calculations in space group Pbca.", "The gap in r²SCAN is typically 20 to 30% too narrow, by our tests."], "caution": "Some of these results are doubtful; see the notes after them.", "values": {"mean_surface_energy_J_per_m2": 1.11, "ionisation_energy_eV": null, "electron_affinity_eV": null, "mean_tensile_surface_stress_averaged_over_directions_N_per_m": 4.1, "outer_atoms_move_out_from_slab_middle_A": [{"Ga": -0.86}, {"Ga": -1.16}]}, "structure": {"cell": {"a": 3.082, "b": 8.15, "c": 4.87}, "sites": [["Ga", "4d", 0, 0.1488, 0], ["O", "4d", 0, 0.2507, 0.3504]], "relaxed_in": "r²SCAN", "starting_structure": "a calculated one from the Alexandria database", "slab": {"atoms": 72, "thickness_A": 21.9, "surface_cell": {"a": 6.16, "b": 8.15, "gamma": 90.0}}}, "ground_state": {"method": "r²SCAN", "program": "dft", "energy_above_hull_meV_per_atom": 37, "magnetic_order": "none"}, "notes_on_the_results": {"notes": ["Once relaxed, the slab seems to have an electric field inside, which tilts its levels from one face to the other. So its levels are unreliable, and aren't given as values.", "Relaxing forms new Ga–O bonds of 1.97 Å in place of severed ones.", "It moves Ga atoms by up to 1.7 Å, so the values are of a face that has rearranged, and may no longer end as it was cut.", "The slab has no gap, because its faces have states of their own or charge passes between them. Moments or a larger reconstruction could open a gap and lower the energy."]}, "run_times": {"this_property": ["The learned potential PET-OMat, first guess at the structure, which DFT may not use (4 atoms): 11 s on 4 vCPUs (AMD EPYC).", "The learned potential PET-OMat, screening and relaxations of candidate slabs, 4 runs (at most 128 atoms): from 25 s (1 face) to 3.1 min (13 faces) on 16 vCPUs (AMD EPYC), summing to 5.3 min.", "r²SCAN relaxation in a fixed cell, 2 runs (cell with vacuum): 26 s (20 atoms, 16 k-points, 5 steps) and 95 s (48 atoms, 6 k-points, 6 steps) on 4 vCPUs (Intel Xeon).", "r²SCAN single point, 3 runs: from 7 s (4 atoms, 225 k-points) to 31 s (20 atoms, 25 k-points, cell with vacuum) on 4 vCPUs, summing to 63 s.", "r²SCAN single point (48 atoms, 20 k-points, cell with vacuum): 50 s on 16 vCPUs (Intel Xeon).", "r²SCAN relaxation in a fixed cell, 4 runs (cell with vacuum): from 16 s (28 atoms, 16 k-points, 5 steps) to 63 s (72 atoms, 12 k-points, 5 steps) on 16 vCPUs (AMD EPYC), summing to 2.4 min.", "r²SCAN relaxation in a fixed cell, 2 runs (cell with vacuum): 20 s (16 atoms, 24 k-points, 4 steps) and 1.8 min (32 atoms, 12 k-points, 12 steps) on 4 vCPUs (Intel Xeon 6975P-C).", "r²SCAN single point, 14 runs: from 8 s (8 atoms, 120 k-points) to 57 s (4 atoms, 3,168 k-points) on 4 vCPUs, summing to 5.1 min.", "r²SCAN single point, 10 runs: from 18 s (24 atoms, 49 k-points, cell with vacuum) to 2.2 min (48 atoms, 99 k-points, cell with vacuum) on 16 vCPUs (AMD EPYC), summing to 9.1 min.", "r²SCAN single point with band energies, 4 runs (cell with vacuum): from 21 s (24 atoms, 35 k-points, bands at 37 k-points) to 89 s (72 atoms, 20 k-points, bands at 16 k-points) on 16 vCPUs (AMD EPYC), summing to 3.0 min.", "r²SCAN single point with band energies (4 atoms, 135 k-points, bands at 1 k-point): 6 s on 4 vCPUs (AMD EPYC).", "HSE06 single point with band energies (4 atoms, 135 k-points, bands at 2 k-points): 9 s on 16 vCPUs (AMD EPYC).", "HSE06 single point, 4 runs (cell with vacuum): from 17 s (16 atoms, 12 k-points) to 99 s (48 atoms, 6 k-points) on 16 vCPUs (AMD EPYC), summing to 2.9 min.", "Together these used 7.0 vCPU-hours.", "These runs were for 6 cuts of its faces together."]}}